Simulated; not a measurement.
{"formula": "Ni4Pt", "space_group": "I4/m", "property": "band gap", "method": {"name": "HSE06, without phonons or spin–orbit coupling", "program": "dft", "known_error": "In our tests HSE06 closed several narrow gaps, of up to 0.3 eV, and an optical one of 0.75 eV. A zero can also be false where the real crystal has a lower symmetry."}, "notes": ["The remaining notes are on the crystal's structure and ground state.", "r²SCAN can give a metal moments that are too large, or that the real one lacks, and can choose the wrong order."], "structure": {"cell": {"a": 5.677, "c": 3.602}, "sites": [["Ni", "8h", 0.1949, 0.404, 0], ["Pt", "2a", 0, 0, 0]], "relaxed_in": "r²SCAN", "starting_structure": "a calculated one from the Alexandria database"}, "values": {"band_gap_eV": 0.0}, "ground_state": {"method": "r²SCAN", "program": "dft", "energy_above_hull_meV_per_atom": 5, "band_gap_eV": 0.0, "band_gap_with_spin_orbit_eV": 0.0, "magnetic_order": "ferromagnetic"}, "notes_on_the_results": {"notes": ["Neither spin has a gap at the Fermi level in HSE06."]}, "run_times": {"this_property": ["HSE06 single point with band energies (5 atoms, 360 k-points, bands at 10 k-points, spin-polarised): 4.1 min on 16 vCPUs (AMD EPYC).", "HSE06 single point (5 atoms, 360 k-points, spin-polarised): 2.1 min on 16 vCPUs (AMD EPYC).", "Together these used 1.7 vCPU-hours."]}}